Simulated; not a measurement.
{"formula": "BaCO3", "space_group": "P2_1/m", "property": "elastic stiffness", "method": {"name": "r²SCAN, from the stresses under strains of about 1% with the atoms relaxed, at 0 K", "program": "dft", "known_error": "In our tests of r²SCAN on semiconductors and insulators without moments, the bulk modulus was typically 6% from the measured one (167 crystals), and the shear modulus 4%, mostly too high (57)."}, "notes": ["The constants are the independent ones, in Voigt's notation, with x along a and y in the plane of a and b.", "The first three moduli are a polycrystal's, as Hill's means of Reuss's and Voigt's bounds, and they give the sound speeds and the Debye temperature. The hydrostatic bulk modulus is a single crystal's, in the limit of zero pressure. The minimum conductivity is Cahill's estimate of what vibrations alone would carry in the same solid fully disordered, at high temperature, and isn't the crystal's.", "An elastically stable crystal can still have unstable vibrations.", "The remaining notes are on the crystal's structure and ground state.", "The gap in r²SCAN is typically 20 to 30% too narrow, by our tests."], "caution": "Some of these results are doubtful; see the notes after them.", "values": {"bulk_modulus_GPa": 50.3, "shear_modulus_GPa": 21.0, "young_modulus_GPa": 55.4, "poisson_ratio": 0.32, "elastically_stable": true, "elastic_constants_GPa": {"C11": 92.0, "C12": 55.0, "C13": 39.7, "C22": 119, "C23": 28.6, "C33": 80.3, "C44": 16.5, "C55": 15.0, "C66": 36.9, "C15": -12.4, "C25": -3.1, "C35": -20.9, "C46": -4.6}, "density_g_per_cm3": 4.18, "hydrostatic_bulk_modulus_GPa": 40.8, "bulk_modulus_bounds_GPa": [40.8, 59.8], "shear_modulus_bounds_GPa": [17.2, 24.9], "universal_anisotropy_index": 2.7, "bulk_over_shear_modulus": 2.39, "young_moduli_along_x_y_z_GPa": [55.6, 82.5, 43.9], "linear_compressibilities_along_x_y_z_per_TPa": [6.41, 2.41, 15.6], "longitudinal_sound_speed_km_per_s": 4.33, "transverse_sound_speed_km_per_s": 2.24, "mean_sound_speed_km_per_s": 2.51, "debye_temperature_K": 299, "minimum_lattice_thermal_conductivity_W_per_m_K": 0.78}, "measured": ["Measured on BaCO3 (Pnma): bulk modulus 48 GPa (powder, high-pressure X-ray diffraction).", "Measured on BaCO3 (witherite, Pnma): bulk modulus 50 GPa (diamond-anvil direct volume measurement).", "Measured on BaCO3 (witherite, Pnma): density 4.3 g/cm³.", "Measured on BaCO3 (Pnma): density 4.308 g/cm³.", "Measured on BaCO3 (witherite, Pnma): density 4.28 g/cm³ (approximate value)."], "structure": {"cell": {"a": 4.553, "b": 5.297, "c": 6.903, "beta": 109.53}, "sites": [["Ba", "2e", 0.1661, 0.25, 0.2704], ["C", "2e", 0.2435, 0.25, 0.7425], ["O", "2e", 0.0791, 0.25, 0.8629], ["O", "4f", 0.3177, 0.0395, 0.6778]], "relaxed_in": "r²SCAN", "starting_structure": "a calculated one from the Alexandria database"}, "ground_state": {"method": "r²SCAN", "program": "dft", "energy_above_hull_meV_per_atom": 15, "magnetic_order": "none"}, "notes_on_the_results": {"notes": ["The crystal is so anisotropic that its polycrystal's moduli are only a rough guide.", "The remaining notes are on the crystal's structure and ground state.", "The crystal lies 15 meV per atom above another structure of this formula, a measured one (COD 9013804) in space group Pnma."]}, "run_times": {"this_property": ["r²SCAN relaxation in a fixed cell for the elastic constants, 9 runs (10 atoms, 120 k-points): from 7 s to 11 s (both of those: 5 steps) on 16 vCPUs (Intel Xeon), summing to 73 s."]}}